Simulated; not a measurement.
{"formula": "SbS", "space_group": "P-3m1", "property": "Seebeck coefficient against doping and temperature", "of": {"carriers": "holes"}, "method": {"name": "Boltzmann equation at a constant relaxation time, on r²SCAN's bands with spin–orbit coupling and without rVV10", "program": "The DFT code and BoltzTraP2 26.3.1", "known_error": "In our tests on six undoped semimetals at 300 K, it had the wrong sign in four, and missed the measured coefficients by 9 to 177 μV/K. In later tests with the DFT code on ScAs and WSi₂, whose bands overlap by over 1 eV, it had the right signs, and missed their small coefficients by up to 7 μV/K. In our tests on 18 doped crystals with gaps under 1 eV in r²SCAN, it missed 76 measured coefficients by 24 μV/K in the median, and nine in ten by under 100. Our checks add no k-points between the lines that a note describes, so a value can occasionally be off by several times what they show, above all where many bands cross near an edge, as in a supercell."}, "notes": ["The undoped values hang on the gap, and the coefficient above all on the assumption that electrons and holes have the same relaxation time.", "Each mass is that of one parabolic band with as many holes and the same conductivity or Seebeck coefficient. Those are of the holes alone, and count the undoped crystal's own among them.", "While one sign of carrier conducts, the coefficient depends on how the relaxation time changes with energy, and not on its length. The second set of values has scattering in proportion to the density of states, which in doped crystals missed measurements by more, nearly always falling short, and sometimes had the wrong sign.", "Doping only moves the Fermi level in the static crystal's bands, which is crude at 10²¹ per cm³. Phonon drag and polarons are left out, and whether the crystal can be so doped or so heated isn't calculated."], "caution": "Some of these results are doubtful; see the notes after them.", "structure": {"cell": {"a": 3.955, "c": 22.839}, "sites": [["Sb", "2c", 0, 0, 0.1216], ["Sb", "2d", "1/3", "2/3", 0.2769], ["Sb", "2d", "1/3", "2/3", 0.5365], ["S", "2c", 0, 0, 0.3389], ["S", "2d", "1/3", "2/3", 0.0609], ["S", "2d", "1/3", "2/3", 0.8001]], "relaxed_in": "r²SCAN+rVV10", "starting_structure": "a calculated one from the Alexandria database"}, "values": {"net_doping_per_cm3": [1e+18, 1e+19, 1e+20, 1e+21], "seebeck_coefficient_microvolt_per_K": {"300 K": [-55, -44, 47, 16], "600 K": [-29, -26, 10, 36], "900 K": [-23, -21, 4, 56]}, "seebeck_coefficient_with_scattering_by_density_of_states_microvolt_per_K": {"300 K": [-114, -112, -2, 20], "600 K": [-76, -78, -69, 25], "900 K": [-54, -55, -58, 22]}, "seebeck_coefficient_by_axis_microvolt_per_K": {"a": {"300 K": [-56, -45, 46, 16], "600 K": [-29, -27, 10, 36], "900 K": [-22, -20, 5, 54]}, "c": {"300 K": [47, 61, 101, null], "600 K": [5, 14, null, null], "900 K": [-113, -104, null, null]}}, "conductivity_over_relaxation_time_1e18_per_ohm_m_s": {"300 K": [5.9, 5.6, 6.4, 22], "600 K": [8.8, 8.7, 8.3, 21], "900 K": [11, 11, 10, 21]}, "conductivity_over_relaxation_time_by_axis_1e18_per_ohm_m_s": {"a": {"300 K": [8.8, 8.3, 9.4, 32], "600 K": [13, 13, 12, 32], "900 K": [16, 16, 15, 31]}, "c": {"300 K": [0.15, 0.16, 0.29, null], "600 K": [0.27, 0.27, 0.33, null], "900 K": [0.48, 0.48, 0.46, null]}}, "undoped_seebeck_coefficient_microvolt_per_K": {"300 K": -56, "600 K": -29, "900 K": -23}, "undoped_seebeck_coefficient_with_scattering_by_density_of_states_microvolt_per_K": {"300 K": -114, "600 K": -76, "900 K": -54}, "undoped_seebeck_coefficient_by_axis_microvolt_per_K": {"a": {"300 K": -57, "600 K": -30, "900 K": -22}, "c": {"300 K": 46, "600 K": 3, "900 K": -114}}, "undoped_conductivity_over_relaxation_time_1e18_per_ohm_m_s": {"300 K": 5.9, "600 K": 8.9, "900 K": 11}, "undoped_conductivity_over_relaxation_time_by_axis_1e18_per_ohm_m_s": {"a": {"300 K": 8.8, "600 K": 13, "900 K": 16}, "c": {"300 K": 0.15, "600 K": 0.27, "900 K": 0.48}}, "undoped_carriers_of_each_sign_per_cm3": {"300 K": 2.5e+19, "600 K": 5.8e+19, "900 K": 9.8e+19}, "fermi_level_below_the_valence_band_top_eV": {"300 K": [-0.02, -0.01, 0.03, 0.29], "600 K": [-0.04, -0.03, 0.01, 0.29], "900 K": [-0.05, -0.05, 0.0, 0.28]}, "conductivity_mass_in_electron_masses": {"300 K": [0.44, 0.45, 0.54, 1.3], "600 K": [0.67, 0.67, 0.74, 1.3], "900 K": [0.85, 0.85, 0.9, 1.4]}, "seebeck_mass_in_electron_masses": {"300 K": [1.0, 1.0, 0.83, 0.55], "600 K": [0.81, 0.81, 0.77, 0.62], "900 K": [0.77, 0.77, 0.76, 0.69]}, "highest_power_factor_over_relaxation_time_1e10_W_per_m_K2_s": {"300 K": 2.4, "600 K": 4.6, "900 K": 6.8}, "doping_at_that_power_factor_per_cm3": {"300 K": 5e+20, "600 K": 6e+20, "900 K": 8e+20}, "seebeck_coefficient_at_that_power_factor_microvolt_per_K": {"300 K": 42, "600 K": 56, "900 K": 61}, "gap_of_these_bands_eV": 0.02}, "ground_state": {"method": "r²SCAN+rVV10", "program": "dft", "energy_above_hull_meV_per_atom": 79, "magnetic_order": "none"}, "notes_on_the_results": {"notes": ["The undoped crystal's own electrons and holes change the coefficient by 10 μV/K or more up to 10²⁰ per cm³ at 300 K, up to 10²⁰ at 600 K and up to 10²⁰ at 900 K, and the second set's often at heavier doping and lower temperature too. Those values, of which some even have their sign reversed, hang on the gap, and on giving electrons and holes the same relaxation time. r²SCAN usually makes a gap too narrow. HSE06 gives these bands a gap of 0.05 eV.", "The bands have a gap of 0.02 eV, against an overlap of 0.09 eV without spin–orbit coupling. A narrow gap or an overlap can change much with the method, and these results with it.", "The sums count the calculated bands' states within 1.2 eV of the band edges, with BoltzTraP2's limit on the Fermi function's argument (fd._FD_XMAX) set to 60. For the second set, our script finds the mean squared velocity at each energy in bins of 0.005 meV, on up to eight randomly shifted k-meshes.", "BoltzTraP2 interpolated the bands from 576 k-points that symmetry leaves distinct, and misses further points near the edges by about 1 meV. The crystal's lattice planes lie up to 22.8 Å apart, so each k-point near a band edge was put on a line of 16 across the zone, at right angles to those planes. As a check, the sums were repeated with lines of half as many, and with a Fourier series that is smoother from one line to the next, and on a coarser mesh of the interpolated bands, each time with other random shifts. That changes the given tables of Seebeck coefficients and conductivities by 5% or less, with a coefficient's size taken as at least 86 μV/K and at most 500. Any that it changes by over 5%, or doesn't give, is null, as is an axis's coefficient wherever its conductivity is. So is any mass or power factor that rests on one, or itself changes by over 10%, or whose best doping isn't settled.", "If the real crystal has a gap, even HSE06 may leave it too narrow or closed, since the structure was relaxed without one, which can move the bonds that set it.", "The values without an axis are for grains of all orientations side by side. It can conduct under 5% as well along c as it does at best, so the coefficient there is of little use, and a few carriers of the other sign can set it.", "The highest power factor is sought among the dopings of 10¹⁷ to 10²¹ per cm³ that give the coefficient the carriers' own sign, and leave the Fermi level within 0.5 eV of the gap. At 300, 600 and 900 K its coefficient is under 100 μV/K in size, so the carriers' own conduction of heat would leave a poor thermoelectric.", "The remaining notes are on the crystal's structure and ground state.", "Another structure of this formula, one built by analogy with a form of AsS, in space group C2/c, made of separate Sb₄S₄ molecules, lies 52 meV per atom below the crystal.", "The ground state's bands, in r²SCAN+rVV10, touch or overlap only slightly, and that functional can close a real gap."]}, "run_times": {"this_property": ["r²SCAN single point (12 atoms, 36 k-points): 5 s on 4 vCPUs (AMD EPYC).", "r²SCAN single point (12 atoms, 441 k-points): 7 s on 16 vCPUs (AMD EPYC).", "r²SCAN single point with band energies, 2 runs (12 atoms, 200 k-points): 11 s (bands at 121 k-points) and 14 s (bands at 309 k-points) on 16 vCPUs (AMD EPYC).", "r²SCAN single point with band energies, 2 runs (12 atoms, 200 k-points, bands at 19 k-points): 12 to 15 s each on 4 vCPUs (AMD EPYC).", "r²SCAN+SOC single point with band energies, 4 runs (12 atoms, 225 k-points): from 19 s (bands at 28 k-points) to 47 s (bands at 107 k-points) on 16 vCPUs (AMD EPYC), summing to 2.1 min.", "r²SCAN+SOC single point with band energies, 2 runs (12 atoms, 225 k-points): 47 s (bands at 170 k-points) and 1.9 min (bands at 169 k-points) on 16 vCPUs (Intel Xeon).", "BoltzTraP2, band interpolation and Boltzmann transport, 4 runs (12 atoms, 10 bands): from 43 s (380 irreducible k-points) to 74 s (576 irreducible k-points) on 4 vCPUs (Intel Xeon), summing to 4.1 min.", "Together these used 1.7 vCPU-hours."]}}